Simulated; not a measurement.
{"formula": "KTeF5", "space_group": "Pbcm", "property": "band gap", "method": {"name": "HSE06, without phonons or spin–orbit coupling, but for the values that name the coupling", "program": "dft"}, "notes": ["The change that spin–orbit coupling makes to the gap is from HSE06 made self-consistent with it.", "Coordinates of k are in the reciprocal axes of the conventional cell."], "structure": {"cell": {"a": 4.665, "b": 9.184, "c": 11.32}, "sites": [["K", "4c", 0.0071, 0.25, 0], ["Te", "4d", 0.3809, 0.0609, 0.25], ["F", "4d", 0.0968, 0.2089, 0.25], ["F", "8e", 0.1161, 0.512, 0.6268], ["F", "8e", 0.4717, 0.693, 0.1259]], "relaxed_in": "r²SCAN", "starting_structure": "a measured one from the Crystallography Open Database"}, "values": {"band_gap_eV": 6.88, "gap_type": "indirect", "valence_top_at": "zone-boundary point k = (0.5, 0, 0)", "conduction_bottom_at": "Γ", "least_direct_gap_eV": 7.01, "least_direct_gap_at": "zone-boundary point k = (0.5, 0, 0)", "band_gap_with_spin_orbit_eV": 6.79, "least_direct_gap_with_spin_orbit_eV": 6.92}, "ground_state": {"method": "r²SCAN", "program": "dft", "energy_above_hull_meV_per_atom": 0, "band_gap_eV": 5.95, "band_gap_with_spin_orbit_eV": 5.86, "magnetic_order": "none"}, "notes_on_the_results": {"on_the_method": {"known_error": "In our tests on 19 halides to which it gave over 6 eV, HSE06 was 2 eV narrower than the measured gap on average."}}, "run_times": {"this_property": ["HSE06 single point with band energies (28 atoms, 12 k-points, bands at 4 k-points): 30 s on 16 vCPUs (AMD EPYC).", "HSE06 single point (28 atoms, 8 k-points): 18 s on 16 vCPUs (AMD EPYC).", "HSE06+SOC single point (28 atoms, 8 k-points): 77 s on 16 vCPUs (AMD EPYC).", "Together these used 33 vCPU-minutes."]}}